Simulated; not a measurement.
{"formula": "SrPt2Ga4", "space_group": "Pnma", "property": "plasma frequency and Fermi velocity", "method": {"name": "r²SCAN", "program": "The DFT code and BoltzTraP2 26.3.1", "known_error": "In our tests on 28 metals, its plasma frequencies missed the measured ones by 13% in the median and were mostly too high, most of all in the magnets Fe and FeSn, at 1.7 and 2.6 times the measured."}, "notes": ["BoltzTraP2 interpolated the bands from 536 irreducible k-points. The sums over the Fermi surface are at 300 K, without spin–orbit coupling. The plasma frequency is Drude's, unscreened. All electrons are taken to have one mean free path λ, which isn't calculated. Correlations that make electrons heavier are left out."], "values": {"plasma_frequency_eV": 4.14, "rms_fermi_velocity_1e5_m_per_s": 5.74, "resistivity_times_mean_free_path_1e-16_ohm_m2": 17.3, "lowest_plasma_frequency_eV": 2.52, "highest_plasma_frequency_eV": 5.77, "resistivity_times_mean_free_path_along_best_axis_1e-16_ohm_m2": 9.43, "resistivity_times_mean_free_path_along_worst_axis_1e-16_ohm_m2": 43.6}, "structure": {"cell": {"a": 17.333, "b": 4.404, "c": 6.707}, "sites": [["Sr", "4c", 0.1391, 0.25, 0.0112], ["Pt", "4c", 0.2148, 0.25, 0.522], ["Pt", "4c", 0.465, 0.25, 0.7563], ["Ga", "4c", 0.0697, 0.25, 0.4795], ["Ga", "4c", 0.3099, 0.25, 0.2196], ["Ga", "4c", 0.3145, 0.25, 0.8206], ["Ga", "4c", 0.4633, 0.25, 0.3326]], "relaxed_in": "r²SCAN", "starting_structure": "a calculated one from the Alexandria database"}, "ground_state": {"method": "r²SCAN", "program": "dft", "energy_above_hull_meV_per_atom": 50, "magnetic_order": "none"}, "notes_on_the_results": {"notes": ["The plasma frequency is 5.77 eV along b, 3.41 along c and 2.52 along a, with a root mean square of 4.14. On their own k-mesh, these sums have 0.36 states per eV and atom at the Fermi level.", "The resistivity times λ is 9.43 × 10⁻¹⁶ Ω m² along b, 22.7 along c and 43.6 along a, with a harmonic mean of 17.3."]}, "run_times": {"this_property": ["r²SCAN single point with band energies, 7 runs (28 atoms, 100 k-points): from 49 s (bands at 36 k-points) to 5.2 min (bands at 320 k-points) on 16 vCPUs, summing to 19 min.", "BoltzTraP2, band interpolation and Boltzmann transport, 4 runs (28 atoms, 16 bands): from 3 s (36 irreducible k-points) to 8 s (536 irreducible k-points) on 4 vCPUs (AMD EPYC), summing to 21 s.", "Together these used 5.1 vCPU-hours."]}}